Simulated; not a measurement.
{"formula": "Ba2NiRuO6", "space_group": "R-3m", "property": "magnetic moments under pressure", "method": {"name": "r²SCAN+U (U = 2.4 eV on Ni), from cells of slightly less and more volume with the shape and atoms relaxed, at 0 K", "program": "dft", "known_error": "In our tests of r²SCAN on three strongly magnetic metals, the net moment's fall with pressure was within 12% of the measured one in two of them, but three times too small in YFe₂, and in 29 crystals whose d ln m/d ln V was 1 or more, another meta-GGA found no magnetic order in half, and typically differed by a factor of two in the rest."}, "notes": ["The remaining notes are on the crystal's structure and ground state.", "r²SCAN+U can choose the wrong magnetic order, or give one to a crystal that really has none."], "caution": "The crystal's structure or ground state is in some doubt; see the notes after the results.", "values": {"log_moment_slope_with_log_volume": 0.0, "hydrostatic_bulk_modulus_GPa": 119}, "structure": {"cell": {"a": 5.735, "c": 28.278}, "sites": [["Ba", "6c", 0, 0, 0.1266], ["Ba", "6c", 0, 0, 0.2871], ["Ni", "6c", 0, 0, 0.4083], ["Ru", "3a", 0, 0, 0], ["Ru", "3b", 0, 0, 0.5], ["O", "18h", 0.1542, 0.8458, 0.4588], ["O", "18h", 0.1589, 0.8411, 0.0389]], "relaxed_in": "r²SCAN+U (U = 2.4 eV on Ni)", "starting_structure": "a calculated one from the Alexandria database"}, "ground_state": {"method": "r²SCAN+U", "program": "dft", "energy_above_hull_meV_per_atom": 31, "magnetic_order": "ferromagnetic"}, "notes_on_the_results": {"notes": ["With 2% less and more volume (steps of 0.02 in ln V), and the shape and atoms relaxed, in the same magnetic order, the pressure changes by +2.50 and −2.27 GPa, which is a bulk modulus of 119 GPa. Each 1% of volume changes a by 0.35% and c by 0.30%.", "The integral of the spin density's size, which is 0.41 μB per atom, changes by 0.00% when squeezed and by 0.00% when stretched, so d ln m/d ln V is 0.00. The net moment doesn't change.", "The remaining notes are on the crystal's structure and ground state.", "Another structure of this formula, one from Alexandria in space group Fm-3m, lies 9 meV per atom below the crystal.", "The Ru ions lie on a symmetry axis and, by a rough count from the net moment, may have their d level partly filled. Uniform strains that split it led to no clearly lower state, but no run started from a Jahn–Teller distortion that alternates from ion to ion. So r²SCAN+U could have missed a gap that needs such a distortion, or an order of the orbitals or charges.", "The crystal comes out as a metal with its U, which suits insulators: a U favours moments, and an order of charges or orbitals that would open a gap can be missed.", "The ground state leaves out spin–orbit coupling, which is strong on Ru, and can change or remove the moments, and with them the order and any gap."]}, "run_times": {"this_property": ["r²SCAN+U relaxation in a fixed cell, 5 runs (20 atoms, 392 k-points, spin-polarised): from 33 s (2 steps) to 76 s (6 steps) on 16 vCPUs (AMD EPYC), summing to 4.3 min."]}}